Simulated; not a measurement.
{"formula": "Cs2CuAmBr6", "space_group": "Fm-3m", "property": "magnetic ordering temperature, exchange couplings and magnons", "method": {"name": "r²SCAN linear response, with a classical Monte Carlo", "program": "The DFT code and UppASD 6.0.2", "known_error": "Our tests had too few crystals with such spins to give its error, but a weak ferromagnet's temperature can be over ten times too high."}, "notes": ["These values belong to the calculated collinear order, which may well not be the real one, and another order would have others.", "The spins are turned slightly, with all the electrons free to relax, and the energy is mapped on E = −Σ J e·e over pairs of unit vectors, so a positive J favours parallel spins.", "The response is on a k-mesh of 343 points, with 112 empty bands and a smearing of 0.1 eV.", "The Curie–Weiss temperature is much rougher than an ordering temperature, and can have the wrong sign where couplings compete.", "The remaining notes are on the crystal's structure and ground state.", "Nearly all the compounds of Am from which the hull is built are copies of like elements' compounds, so a missing competing phase is likelier than usual.", "r²SCAN binds monovalent Cu in halides too weakly against divalent Cu and the metal, by 0.3 to 0.5 eV for each Cu atom in our tests against measurement. So it makes the real CuCl, CuBr and CuI unstable, and halides with less Cu too stable.", "A partly filled 5f shell has several states in r²SCAN, and a calculation can end in one that is up to 0.1 eV per atom above the lowest, with another gap and another ranking of the magnetic orders. In our tests against measurement, r²SCAN bound trivalent americium too weakly, by about 0.8 eV for each Am atom, and tetravalent by 0.4. So it can make americium divalent where it really isn't.", "The ground state's moments on americium are the spins alone, without the orbital moments that spin–orbit coupling brings. In trivalent americium, the usual kind, the orbital moment cancels the spin, so americium may really have no moment.", "r²SCAN puts the filled 5f levels of americium too high and the empty ones too low, which can close a gap, and then makes its magnetic order unreliable.", "Without a U, r²SCAN+rVV10 can turn an insulating oxide or halide with moments into a metal.", "r²SCAN+rVV10 can give a metal moments that are too large, or that the real one lacks, and can choose the wrong order."], "caution": "Some of these results are doubtful; see the notes after them.", "structure": {"cell": {"a": 10.976}, "sites": [["Cs", "8c", 0.25, 0.25, 0.25], ["Cu", "4a", 0, 0, 0], ["Am", "4b", 0.5, 0.5, 0.5], ["Br", "24e", 0.2392, 0, 0]], "relaxed_in": "r²SCAN+rVV10", "starting_structure": "a guess, made by putting other elements into another crystal's structure, with its cell estimated from like compounds, by learned potentials and a fit to DFT's volumes"}, "values": {"curie_temperature_K": null}, "ground_state": {"method": "r²SCAN+rVV10", "program": "dft", "energy_above_hull_meV_per_atom": 16, "magnetic_order": "ferromagnetic"}, "notes_on_the_results": {"notes": ["Because of the f moments of Am, none of the figures below is given as a value.", "An oxide or a halide without a gap is often a false metal, whose couplings can be far from the real crystal's.", "In this calculation it is a metal. Its spins are Am 6.00 μB, with what they induce around them. The moment on Cu (0.20 μB) counts as induced, and not as a spin. Spin–orbit coupling is left out, and the functional describes the f moments of Am badly, so what follows may be far from the truth.", "The chief couplings in meV, each with the first atom's number of such neighbours: Am–Am +3.16 (6 at 7.76 Å), +2.02 (6 at 7.76 Å), +1.13 (6 at 10.98 Å).", "All of one atom's couplings add up to: Am +32.9 meV. The model fades them out between 7 and 14 Å, and each sum is of the faded ones, though the chief couplings are given whole. Pairs that the crystal's symmetry relates have different couplings in this order, which no Heisenberg model on a rigid lattice would give. One cause may be that the order strains the cell, so that the pairs' lengths differ from those listed by up to 0.03 Å. The couplings are therefore averaged for all but the magnons, and then add up to: Am +32.9 meV.", "In the model this order is stable against every small turn, so no spiral, canting or other order lies lower.", "In a classical Monte Carlo (UppASD) it orders at 104 K, against 127 K in mean field. The Curie–Weiss temperature is +127 K.", "Magnons, by UppASD's linear spin-wave theory without anisotropy: their band is 14 meV wide, and the stiffness D of ħω = Dq² is 118 meV Å², the geometric mean of three principal values that run from 110 to 140. That is an exchange stiffness A of 0.86 pJ/m. The higher magnons would be broadened by the electrons' spin flips.", "The remaining notes are on the crystal's structure and ground state.", "A distortion to a lower symmetry strains the crystal by up to 0.7% and shifts atoms by up to 0.02 Å, which is averaged out in the structure that is given."]}, "run_times": {"this_property": ["r²SCAN single point (10 atoms, 4×4×4 k-mesh, spin-polarised, light settings): 52 s on 4 vCPUs (Intel Xeon).", "r²SCAN single point with exchange couplings (10 atoms, 7×7×7 k-mesh, spin-polarised): 2.5 min on 16 vCPUs (AMD EPYC).", "UppASD, classical Heisenberg Monte Carlo temperature scan with the model's ground state and spin waves (1 spin and 21 couplings per cell, supercells of some thousands of spins): 20 s on 16 vCPUs (AMD EPYC).", "Together these used 50 vCPU-minutes."]}}